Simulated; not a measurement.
{"formula": "Ti3PtGa2", "space_group": "P4/mmm", "property": "orbital make-up of the electronic states", "method": {"name": "r²SCAN, with Löwdin's projections of the states", "program": "our DFT code", "known_error": "In our tests on 61 crystals, our DFT code and VASP agreed within 0.05 eV on a centre and 1 point on a share nine times in ten, but another choice of orbitals often changes a share by 10 to 60% of itself, and typically moves a centre by 0.1 eV, or by 0.3 for an early metal's d and 0.7 for a metal's p."}, "notes": ["Our DFT code projects the states on free atoms' orbitals, made orthogonal by Löwdin's method, and our own script averages over energy, so counts and shares are approximate.", "A shell's centre is the mean energy of the middle 80% of its filled states, over all its element's atoms, and its marks are the means around their 10% and 90% points. Its count includes its share of the bonds, so a formally empty shell has one too.", "Energies are from the Fermi level, and states are counted down to −12 eV, or −17 for Ti 3d, Ga 4s and Ga 4p. A shell may have gaps between its marks, so its centre is a mean and needn't be a level. Weight in a distant band can pull a mark far out, and the centre too.", "Densities of states are of both spins, and are converged to about 5%, except beside narrow peaks and in dips. Those at the Fermi level are averaged over about 0.1 eV, so beside a steep edge they take in its tail.", "The rest of the states lies in shells that aren't named, such as most elements' outer s, or in no orbital, as between the atoms. Most metals' empty p shells aren't projected on, so their neighbours' counts and shares take in part of that weight.", "These states are calculated without spin–orbit coupling, which would split Pt 5d.", "The remaining notes are on the crystal's structure and ground state.", "r²SCAN can give a metal moments that are too large, or that the real one lacks, and can choose the wrong order."], "structure": {"cell": {"a": 2.81, "c": 11.774}, "sites": [["Ti", "1a", 0, 0, 0], ["Ti", "2g", 0, 0, 0.336], ["Pt", "1d", 0.5, 0.5, 0.5], ["Ga", "2h", 0.5, 0.5, 0.1673]], "relaxed_in": "r²SCAN", "starting_structure": "a calculated one from the Alexandria database"}, "values": {"filled_shells": {"Ti 3d": {"electrons_per_atom": 2.9, "centre_eV": -1.8, "lower_mark_eV": -5.1, "upper_mark_eV": -0.3}, "Pt 5d": {"electrons_per_atom": 8.9, "centre_eV": -4.17, "lower_mark_eV": -5.7, "upper_mark_eV": -2.2}, "Ga 4s": {"electrons_per_atom": 1.1, "centre_eV": -6.97, "lower_mark_eV": -9.6, "upper_mark_eV": -3.3}, "Ga 4p": {"electrons_per_atom": 2.5, "centre_eV": -3.25, "lower_mark_eV": -7.6, "upper_mark_eV": -1.1}}, "states_at_the_fermi_level_per_eV_per_atom": 0.46, "mean_states_per_eV_per_atom_in_ranges_from_the_fermi_level": {"−1.5 to 0 eV": 0.67, "−0.3 to 0 eV": 0.52, "0 to 0.3 eV": 0.53, "0 to 1.5 eV": 0.8}, "shares_at_the_fermi_level_percent": {"Ti 3d": 80, "Ga 4p": 9, "Pt 5d": 5, "Ga 4s": 1, "the rest": 5}, "states_at_the_fermi_level_per_eV_per_atom_of_its_element": {"Ti 3d": 0.73, "Pt 5d": 0.14, "Ga 4s": 0.011, "Ga 4p": 0.12}}, "ground_state": {"method": "r²SCAN", "program": "our DFT code", "energy_above_hull_meV_per_atom": 19, "magnetic_order": "antiferromagnetic"}, "notes_on_the_results": {"notes": ["Within 1.5 eV of the Fermi level the density of states, per eV and atom and averaged over about 0.1 eV, is highest (1.13) at the upper end of that range. Within 1.5 eV of the Fermi level it is lowest (0.46) at the Fermi level."]}, "run_times": {"this_property": ["Our DFT code, r²SCAN single point with density of states, 2 runs (12 atoms, 1,587-point k-mesh for the density of states, spin-polarised): 35 s (507 k-points) and 58 s (1,083 k-points) on 16 vCPUs (AMD EPYC)."]}}